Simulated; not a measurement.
{"formula": "Ti3Fe4Ge4", "space_group": "Immm", "property": "electric field gradients and quadrupole couplings", "method": {"name": "r²SCAN", "program": "dft", "known_error": "In our tests on 74 crystals, none a known magnet or with a U, 83 quadrupole couplings lay typically 10% from the measured ones, but small ones can be far off, and in four salts with nearly degenerate d orbitals Fe's Mössbauer splittings were mostly 1.6 to 3 times too large."}, "notes": ["The gradients are for atoms at rest. Vzz is the tensor's principal value of largest size. A coupling is the size of eQVzz/h, for the isotope's tabulated quadrupole moment Q (Stone, IAEA, INDC(NDS)-0833, 2021). A site's number counts its element's sites in the structure's order.", "The gradients are those of the magnetic state, whose order, uneven filling of the orbitals or slight distortion can give a site a gradient or an asymmetry that the structure's symmetry forbids. Where it makes a site's atoms differ, the largest is given. An NQR line leaves out the hyperfine field of that order, which would split it.", "The remaining notes are on the crystal's structure and ground state.", "r²SCAN puts the magnetic metals Cr, Fe and Co too low in energy beside many of their compounds, so one that has been made can seem unstable, most of all where that element is among its competing phases.", "r²SCAN can give a metal moments that are too large, or that the real one lacks, and can choose the wrong order."], "caution": "Some of these results are doubtful; see the notes after them.", "values": {"sites": {"Ti1": {"Vzz_1e21_V_per_m2": 2.3, "asymmetry": 0.01, "Vzz_axis": "along b", "isotope": "49Ti", "quadrupole_coupling_size_MHz": 13.7, "highest_NQR_line_MHz": 2.95}, "Ti2": {"Vzz_1e21_V_per_m2": -1.4, "asymmetry": 0.56, "Vzz_axis": "along c", "isotope": "49Ti", "quadrupole_coupling_size_MHz": 8.34, "highest_NQR_line_MHz": 1.73}, "Fe": {"Vzz_1e21_V_per_m2": -2.37, "asymmetry": 0.21}, "Ge1": {"Vzz_1e21_V_per_m2": -9.94, "asymmetry": 0.9, "isotope": "73Ge", "quadrupole_coupling_size_MHz": 47.1, "highest_NQR_line_MHz": 7.32}, "Ge2": {"Vzz_1e21_V_per_m2": 3.37, "asymmetry": 0.84, "isotope": "73Ge", "quadrupole_coupling_size_MHz": 16.0, "highest_NQR_line_MHz": 2.51}}}, "structure": {"cell": {"a": 3.537, "b": 6.959, "c": 12.862}, "sites": [["Ti", "2a", 0, 0, 0], ["Ti", "4j", 0.5, 0, 0.3802], ["Fe", "8l", 0, 0.2921, 0.3243], ["Ge", "4h", 0, 0.1954, 0.5], ["Ge", "4i", 0, 0, 0.2196]], "relaxed_in": "r²SCAN", "starting_structure": "a calculated one from the Alexandria database"}, "ground_state": {"method": "r²SCAN", "program": "dft", "energy_above_hull_meV_per_atom": 101, "magnetic_order": "antiferromagnetic"}, "notes_on_the_results": {"notes": ["At Fe, Ge1 and Ge2, a coarser mesh of k-points may change the gradient by up to a quarter, or by 0.04 × 10²¹ V/m² where it is small.", "Where the asymmetry is near 1, Vzz's sign and axis say little."]}, "run_times": {"this_property": ["r²SCAN single point with electric field gradients, 2 runs (11 atoms, spin-polarised): 47 s (648 k-points) and 2.8 min (1,280 k-points) on 16 vCPUs."]}}